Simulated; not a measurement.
{"formula": "C6H5N5", "space_group": "P-1", "property": "band gap", "method": {"name": "HSE06, without phonons or spin–orbit coupling, but for the values that name the coupling", "program": "dft", "known_error": "In our tests on crystals of molecules or rare-gas atoms, HSE06's gap was 2 to 4.6 eV narrower than our G₀W₀'s and 3.8 narrower than one measured band gap, though 0.3 above one edge of absorption."}, "notes": ["HSE06's band edges were sought on its k-mesh, at points where the ground state's bands lie at or near their edges, and where its own levels pointed to a narrower gap. So a place that symmetry doesn't fix is usually taken from those bands, and is only rough.", "Coordinates of k are in the reciprocal axes of the conventional cell."], "caution": "The crystal's structure or ground state is in some doubt; see the notes after the results.", "structure": {"cell": {"a": 5.365, "b": 7.664, "c": 8.555, "alpha": 69.6, "beta": 82.17, "gamma": 66.66}, "sites": [["C", "2i", 0.004, 0.1853, 0.1386], ["C", "2i", 0.2565, 0.3351, 0.1659], ["C", "2i", 0.3255, 0.2428, 0.906], ["C", "2i", 0.349, 0.1466, 0.6823], ["C", "2i", 0.3858, 0.6796, 0.2969], ["C", "2i", 0.4601, 0.7688, 0.3891], ["H", "2i", 0.081, 0.8905, 0.9113], ["H", "2i", 0.2374, 0.6099, 0.3434], ["H", "2i", 0.2779, 0.0739, 0.6192], ["H", "2i", 0.369, 0.7735, 0.5095], ["H", "2i", 0.4038, 0.4052, 0.1394], ["N", "2i", 0.0621, 0.7762, 0.7212], ["N", "2i", 0.0985, 0.3199, 0.2965], ["N", "2i", 0.2047, 0.2527, 0.0613], ["N", "2i", 0.2408, 0.1504, 0.832], ["N", "2i", 0.4925, 0.673, 0.1474]], "relaxed_in": "r²SCAN+rVV10", "starting_structure": "a measured one from the Crystallography Open Database"}, "values": {"band_gap_eV": 4.84, "gap_type": "indirect, but nearly direct", "valence_top_at": "zone-boundary point k = (0.5, 0.5, 0.5)", "conduction_bottom_at": "Γ", "least_direct_gap_eV": 4.86, "least_direct_gap_at": "near k = (0.45, 0.24, 0.4)", "band_gap_with_spin_orbit_eV": 4.84}, "ground_state": {"method": "r²SCAN+rVV10", "program": "dft", "energy_above_hull_meV_per_atom": 261, "band_gap_eV": 3.87, "magnetic_order": "none"}, "notes_on_the_results": {"notes": ["Spin–orbit coupling doesn't change the gap in r²SCAN on this structure, and so is taken not to change HSE06's.", "The remaining notes are on the crystal's structure and ground state.", "Its volume ends 8% smaller than in the measured structure from which it began. The calculation leaves out thermal and zero-point expansion.", "Learned potentials relaxed some other structures of this formula and put them higher, and DFT didn't calculate them, so one may still be lower."]}, "run_times": {"this_property": ["HSE06 single point with band energies (32 atoms, 24 k-points, bands at 7 k-points): 27 s on 16 vCPUs (Intel Xeon).", "r²SCAN single point, 2 runs (32 atoms): 12 s (45 k-points) and 18 s (140 k-points) on 16 vCPUs.", "r²SCAN single point with band energies, 2 runs (32 atoms, 45 k-points): 12 s (bands at 155 k-points) and 21 s (bands at 59 k-points) on 16 vCPUs (Intel Xeon).", "r²SCAN+SOC single point with band energies (32 atoms, 45 k-points, with a search for the band edges over many further k-points): 25 s on 16 vCPUs (Intel Xeon).", "Together these used 31 vCPU-minutes.", "Of these, the runs added for a study of the band edges with spin–orbit coupling (methods run: r²SCAN, r²SCAN+SOC) used 23 vCPU-minutes.", "A calculation may also rest on runs that weren't added for it."]}}